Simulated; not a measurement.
{"formula": "EuRh(PO4)2", "space_group": "C2/m", "property": "Bader charges", "method": {"name": "r²SCAN, with Bader's analysis of the density", "program": "our DFT code", "known_error": "In our tests on over 100 crystals, our DFT code's and VASP's mean charges of an element differed by 0.01 e in the median, and by about 0.3 e at most, in perchlorates, where our DFT code's match a calculation with all the electrons."}, "notes": ["Sites are numbered by element in the order of the structure's list, and are given only where an element's atoms differ by 0.05 e or more.", "A Bader charge is not an oxidation state: in a salt it's usually smaller, and in an alloy it also counts how the atoms share the space.", "Our own script averages the atoms' charges, and gives any maximum of the density on a bond between two like atoms of a non-metal or metalloid to those atoms.", "The remaining notes are on the crystal's structure and ground state.", "r²SCAN can make the volume of a compound of divalent Eu 5% too small. It also binds trivalent Eu too weakly, by about 0.6 eV for each Eu atom beyond its usual error, in our test against measurement.", "r²SCAN can choose the wrong magnetic order in a metal."], "caution": "Some of these results are doubtful; see the notes after them.", "structure": {"cell": {"a": 7.896, "b": 5.232, "c": 7.1, "beta": 93.29}, "sites": [["Eu", "2a", 0, 0, 0], ["Rh", "2c", 0, 0, 0.5], ["P", "4i", 0.3676, 0, 0.7179], ["O", "4i", 0.2486, 0, 0.5426], ["O", "4i", 0.2938, 0, 0.9113], ["O", "8j", 0.0181, 0.2562, 0.2872]], "relaxed_in": "r²SCAN", "starting_structure": "a calculated one, made by putting other elements into a structure from the Materials Project or the Crystallography Open Database and relaxing it with the learned potential PET-OMat"}, "values": {"mean_charges_e": null}, "ground_state": {"method": "r²SCAN", "program": "our DFT code", "energy_above_hull_meV_per_atom": 13, "magnetic_order": "ferrimagnetic", "kind_of_order_is_decided_in_this_method": false}, "notes_on_the_results": {"notes": ["A run for this analysis departs from the ground state's: a moment differs by 0.31 μB. So one of the two isn't converged, or they are in different states. For that reason its figures, which follow, don't count as the crystal's values.", "Bader charges, in e, as each element's mean: Eu +2.12, Rh +1.63, P +3.87 and O −1.44.", "Where an element's atoms differ, their charges by site are: O1 −1.38, O2 −1.55 and O3 −1.41.", "The atoms' regions have mean volumes, in Å³, of: Eu 16.6, Rh 11.2, P 2.9 and O 14.1.", "The remaining notes are on the crystal's structure and ground state.", "Another structure of this formula, one built by analogy with a form of SrTiP₂O₈, in space group C2/c, lies 9 meV per atom below the crystal.", "Its Eu has a moment of about 6 μB, which marks it as trivalent, or nearly so. The real trivalent ion has no moment in its ground state, since its orbital moment, which is left out here, cancels its spin. r²SCAN also puts its one empty majority-spin 4f level at or just above the Fermi level, which closes any real gap or makes it far too narrow.", "The magnetic order is undecided, since the lowest states are too close to rank with confidence.", "The ground state's Fermi level lies about 0.3 eV below a gap of about 1.7 eV, with 2 holes between them for every 24 atoms. r²SCAN puts europium's filled 4f states too high, which often closes a gap, and then makes its magnetic order unreliable. In that functional the crystal's electrons nearly fill whole bands, so the real one may well be a semiconductor."]}, "run_times": {"this_property": ["Our DFT code, r²SCAN single point with Bader charges (24 atoms, 363 k-points, spin-polarised): 10 min on 32 vCPUs (Intel Xeon)."]}}